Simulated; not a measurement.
{"formula": "La3Ni2Cu2Si4", "space_group": "Immm", "property": "Bader charges", "method": {"name": "r²SCAN, with Bader's analysis of the density", "program": "our DFT code", "known_error": "In our tests on over 100 crystals, our DFT code's and VASP's mean charges of an element differed by 0.01 e in the median, and by about 0.3 e at most, in perchlorates, where our DFT code's match a calculation with all the electrons."}, "notes": ["Sites are numbered by element in the order of the structure's list, and are given only where an element's atoms differ by 0.05 e or more.", "A Bader charge is not an oxidation state: in a salt it's usually smaller, and in an alloy it also counts how the atoms share the space.", "Our own script averages the atoms' charges, and gives any maximum of the density on a bond between two like atoms of a non-metal or metalloid to those atoms.", "Electrons between the atoms, as in an electride, count as an atom's unless the density has a maximum there."], "values": {"mean_charges_e": {"La": 1.51, "Ni": -0.52, "Cu": -0.57, "Si": -0.58}, "charges_of_unlike_sites_e": {"Si1": -0.84, "Si2": -0.32}, "mean_basin_volumes_Å3": {"La": 21.5, "Ni": 14.4, "Cu": 18.0, "Si": 19.7}}, "structure": {"cell": {"a": 4.151, "b": 4.237, "c": 23.679}, "sites": [["La", "2a", 0, 0, 0], ["La", "4j", 0.5, 0, 0.1527], ["Ni", "4i", 0, 0, 0.2486], ["Cu", "4j", 0.5, 0, 0.4003], ["Si", "4i", 0, 0, 0.4486], ["Si", "4j", 0.5, 0, 0.2967]], "relaxed_in": "r²SCAN", "starting_structure": "a calculated one from the Open Quantum Materials Database"}, "ground_state": {"method": "r²SCAN", "program": "our DFT code", "energy_above_hull_meV_per_atom": 3, "magnetic_order": "none"}, "run_times": {"this_property": ["Our DFT code, r²SCAN single point with Bader charges (11 atoms, 480 k-points): 15 s on 16 vCPUs (AMD EPYC)."]}}